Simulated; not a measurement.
{"formula": "KTlZnCl6", "space_group": "P312", "property": "spin–orbit splittings at the band edges", "method": {"name": "r²SCAN with spin–orbit coupling", "program": "dft", "known_error": "In our tests on 11 semiconductors with no atom heavier than tellurium, r²SCAN's split-off energies were typically 5% under the measured ones (in Carrier and Wei, arXiv:cond-mat/0403409), while its gaps are usually too narrow, and its spin splittings have had only one test against measurement (Sakano et al., arXiv:1205.3005)."}, "notes": ["The bands, and so the gap, were made self-consistent with spin–orbit coupling, with no atom moved.", "Coordinates of k are in the reciprocal axes of the conventional cell.", "The remaining notes are on the crystal's structure and ground state.", "The gap of a halide in r²SCAN+rVV10 is typically 25 to 35% too narrow, by our tests."], "values": {"r²SCAN_gap_without_the_coupling_eV": 2.83, "r²SCAN_gap_with_the_coupling_eV": 2.81, "valence_top_at": "near k = (0, 0, 0.42)", "conduction_bottom_at": "Γ", "valence_spin_splitting_meV": 8, "valence_spin_splitting_coefficient_α_eV_Å": 0.06, "conduction_spin_splitting_meV": 0, "conduction_spin_splitting_coefficient_α_eV_Å": "under 0.05"}, "structure": {"cell": {"a": 6.542, "c": 6.71}, "sites": [["K", "1a", 0, 0, 0], ["Tl", "1d", "1/3", "2/3", 0.5], ["Zn", "1f", "2/3", "1/3", 0.5], ["Cl", "6l", 0.3775, 0.0162, 0.7162]], "relaxed_in": "r²SCAN+rVV10", "starting_structure": "a calculated one from the Alexandria database"}, "ground_state": {"method": "r²SCAN+rVV10", "program": "dft", "energy_above_hull_meV_per_atom": 14, "magnetic_order": "none"}, "notes_on_the_results": {"notes": ["Without the coupling, neither edge is a threefold level that lies clear of the other bands, so no split-off energy is given.", "Spins at the valence edge: the band's two branches lie 8.3 meV apart. The edge lies 0.078 Å⁻¹ from A, where time reversal makes them meet, and 2.0 meV higher than the band there. Near A they part by 2αk, with a linear coefficient α of 0.06 eV Å along [0 0 1] and next to nothing across it. The spins keep mostly to one axis, along [0 0 1]. Their component along it makes up 100% of their squared length, with each direction of k weighted by its splitting squared. Rashba's pattern makes up 0% of the spins' squared length, with the same weights.", "Spins at the conduction edge: the band's two branches lie within 1 meV of each other. Near Γ they have no splitting that is linear in k, or one with a coefficient under 0.05 eV Å. The fit gives about 0.007, which is too small to be resolved here."]}, "run_times": {"this_property": ["r²SCAN single point, 2 runs (9 atoms): 9 s (4×4×4 k-mesh) and 30 s (192 k-points) on 4 vCPUs (Intel Xeon).", "r²SCAN single point with band energies, 2 runs (9 atoms, 4×4×4 k-mesh): 10 s (bands at 21 k-points) and 21 s (bands at 55 k-points) on 4 vCPUs (Intel Xeon).", "r²SCAN+SOC single point with band energies (9 atoms, 4×4×4 k-mesh, with a search for the band edges over many further k-points): 24 s on 16 vCPUs (Intel Xeon).", "Together these used 11 vCPU-minutes."]}}